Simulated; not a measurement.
{"formula": "K6HF5", "space_group": "C2/m", "property": "electric field gradients and quadrupole couplings", "method": {"name": "r²SCAN", "program": "dft", "known_error": "In our tests on 74 crystals, 83 quadrupole couplings of various elements lay typically 10% from the measured ones, and within 25% four times in five, though small ones can be far off."}, "notes": ["The gradients are for atoms at rest. Vzz is the tensor's principal value of largest size. A coupling is the size of eQVzz/h, for the isotope's tabulated quadrupole moment Q (Stone, IAEA, INDC(NDS)-0833, 2021). A site's number counts its element's sites in the structure's order.", "Our tests had no ²H.", "The remaining notes are on the crystal's structure and ground state.", "The gap in r²SCAN is typically 20 to 30% too narrow, by our tests."], "caution": "Some of these results are doubtful; see the notes after them.", "values": {"sites": {"K1": {"Vzz_1e21_V_per_m2": 0.178, "asymmetry": 0.82, "Vzz_axis": "along b", "isotope": "39K", "quadrupole_coupling_size_MHz": 0.26, "highest_NQR_line_MHz": 0.144}, "K2": {"Vzz_1e21_V_per_m2": -0.175, "asymmetry": 0.37, "Vzz_axis": "at 17° to its shortest bond (to F)", "isotope": "39K", "quadrupole_coupling_size_MHz": 0.255, "highest_NQR_line_MHz": 0.13}, "H": {"Vzz_1e21_V_per_m2": 0.0}, "F1": {"Vzz_1e21_V_per_m2": -0.29, "asymmetry": 0.93}, "F2": {"Vzz_1e21_V_per_m2": 0.121, "asymmetry": 0.05}, "F3": {"Vzz_1e21_V_per_m2": 0.182, "asymmetry": 0.08}}}, "structure": {"cell": {"a": 6.565, "b": 11.37, "c": 6.564, "beta": 109.49}, "sites": [["K", "4i", 0.2551, 0, 0.7451], ["K", "8j", 0.2456, 0.33, 0.7474], ["H", "2a", 0, 0, 0], ["F", "2d", 0, 0.5, 0.5], ["F", "4g", 0, 0.3332, 0], ["F", "4h", 0, 0.1661, 0.5]], "relaxed_in": "r²SCAN", "starting_structure": "a calculated one from the Alexandria database"}, "ground_state": {"method": "r²SCAN", "program": "dft", "energy_above_hull_meV_per_atom": 2, "magnetic_order": "none"}, "notes_on_the_results": {"notes": ["At H, Vzz is under 0.005 in size, and is counted as zero.", "Where the asymmetry is near 1, Vzz's sign and axis say little."]}, "run_times": {"this_property": ["r²SCAN single point with electric field gradients (12 atoms, 192 k-points): 15 s on 4 vCPUs (Intel Xeon)."]}}